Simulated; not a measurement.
{"title": "Selective deposition: Hf(NMe₂)₄ [tetrakis(dimethylamido)hafnium] on a layer of the inhibitor SiMe₂(NMe₂)₂ [bis(dimethylamino)dimethylsilane] on methylated amorphous SiO₂ (a model of SiOCH), with 2.8 Si–CH₃ and 1.4 OH per nm²", "layer": {"each_molecule_binds_by": "SiMe₂(NMe₂)₂ + H* → SiC₄H₁₂N* + C₂H₇N", "molecules_in_the_full_cell": 1, "molecules_per_nm2": 0.7, "note": "The layer is taken as given here, whether or not it would form and last at a process's temperature."}, "notation": "A star marks what is bound to the surface, and an inhibitor's group is written as its formula in square brackets.", "series": [{"series": "Selective deposition: Hf(NMe₂)₄ [tetrakis(dimethylamido)hafnium] on a layer of SiMe₂(NMe₂)₂ [bis(dimethylamino)dimethylsilane] on each surface", "what_changes": "the surface"}, {"series": "Selective deposition: each precursor on a layer of SiMe₂(NMe₂)₂ [bis(dimethylamino)dimethylsilane] on methylated amorphous SiO₂ (a model of SiOCH), with 2.8 Si–CH₃ and 1.4 OH per nm²", "what_changes": "the precursor"}, {"series": "Selective deposition: Hf(NMe₂)₄ [tetrakis(dimethylamido)hafnium] on a layer of each inhibitor on methylated amorphous SiO₂ (a model of SiOCH), with 2.8 Si–CH₃ and 1.4 OH per nm²", "what_changes": "the inhibitor"}], "method": {"slab": "The slab was cut from a glass that the learned potential PET-MAD-S 1.6 quenched from the melt, and that r²SCAN+rVV10 relaxed to zero stress. Its lower part is held, and the cut bonds there are capped with H or OH. That potential chose which silanols to condense, and CH₃ then took the place of four of the six OH that were left. One OH lies in the open, and the other is sheltered, on a Si that also bears a CH₃. r²SCAN+rVV10 relaxed that, and found none of a learned potential's annealed forms lower. Learned potentials proposed the layer's packing. For this record DFT relaxed all but the 34 held atoms of the slab's 126 (Si₃₀C₈H₃₁NO₅₆), in a periodic cell of 12.05 by 12.04 Å at 91° (1.45 nm²) that is 30 Å high.", "dft": "Plane-wave PAW DFT, with a cutoff of 540 eV (around which the plane waves fade out), the Γ point alone, Gaussian smearing of 0.01 eV and a dipole correction. Each gas is one molecule in a box, at the same cutoff. Structures were converged on r²SCAN+rVV10's own forces, to 0.05 eV/Å, or at worst 0.1, unless a doubt says otherwise, by our optimiser, in which a learned potential only chooses the next point. Each energy is then a single point with a search for lower electronic states, magnetic ones included. The values in HSE06-D3(BJ), optB88-vdW, rev-vdW-DF2 and ωB97M-V are such single points on r²SCAN+rVV10's structures, and not those methods' own minima or saddles.", "search": "The structures were proposed by the potential PET-MAD (PET-MAD-S 1.6, learned from r²SCAN without spin), with D3(BJ) added. For binding, the whole precursor was dropped on the layer from up to 32 starts, and the lowest were briefly annealed with the layer. A reaction's own start counts as bound too, unless the potential's way in to it has a hump that would hinder it. A lower start behind such a hump is noted, or listed as a reaction if it binds by over 1.8 eV. Each search's energies count from the lowest, in DFT, of a few forms of the layer alone, among them any lower one that it had itself made. These reactions were searched, unless a note says otherwise: the sort that is fastest on the clean face and up to two others, at the roomiest places that the layer leaves, and the likeliest of a few sorts of attack on the inhibitor. For each, the precursor was lowered into the layer from up to 32 starts, held with its bonds half made, and annealed. The lowest structures were climbed to saddles, or scanned along those bonds. Where the top was low, the precursor was also drawn back out by stages, to look for a higher point on its way in. DFT then converged the best path's top and its products, but didn't follow the path between them. A saddle has a negative curvature in DFT along the reacting bonds, and may have soft unstable motions besides. Where none was reached, the top is a structure that springs held, without the springs' energy, which can lie above or below the true saddle. Where the way in has a top too, the values are for the one whose free energy at 500 K is estimated to be higher, and each rate takes whichever is higher by its own method and temperature. A second learned potential also annealed some of the best structures, and its structure is used where DFT found that clearly lower. A lower pose or path, or another reaction altogether, may exist.", "states": "All of these are r²SCAN+rVV10's, unless a key names another method. An atom's number is its place in the cell, and a bonded neighbour is any atom within about 1.3 times the sum of the covalent radii, which at a saddle can be a mere contact. Energies count from the surface before the step, with any arriving gas far away. A slab's gap and edges are those of the whole thin slab at its k-points, surface states and underside included, so they aren't the material's own. The dipole is the whole cell's, and is positive where its positive end is on top. The room above a site is the mean distance to the inhibitors' nearest heavy atom from points 1.5, 3 and 4.5 Å above it, each counted up to 6 Å. Positions are those of the precursor and the atoms that hold it, with the vacuum along +z.", "rates": "Rates are by transition-state theory, from each named method's energies on r²SCAN+rVV10's structures, with a value for each temperature. The spread is the range of the methods' logarithms. rev-vdW-DF2 and optB88-vdW are close kin, so their agreement shows little. Gases are ideal, with their translation, rigid rotation, symmetry number and spin. Estimated vibrations come from a rule of ours, which turns a gas's rigid motions into soft vibrations and is fitted to calculated ones, so their prefactors are only typical ones. On 919 calculated states, most of them outside that fit, it misses the free energy's thermal part by 12% on average (about 13-fold in a rate at 280 °C), and by far more with bulky ligands, so it's shifted to match a like calculated state where there is one. For a bulky precursor that is bonded or reacting on an insulator's layer, that shift instead comes from fits of ours to how tightly its structure is held, made on about 4,000 calculated states. With each face left out in turn, they miss those states' thermal part by 5% on average (about threefold in a rate at 250 °C). They're less sure in the most crowded states, and at a top that is no saddle. Every site is taken to cover 0.2 nm², to match the calculated one, to ignore its neighbours and to trap each molecule that strikes it while it's empty. Desorption follows from that by detailed balance. “At once” marks a constant over kT/h, about 10¹³ s⁻¹, where this theory fails and no spread is given. A reaction's rate is how fast an unreacted site is converted for good, if that were its only reaction. A product can fall back until its by-product leaves, or until a further step uses it up, which is assumed to take a second. Only the time that a site spends unreacted is counted, so a rate can exceed that step's. The rate includes the wait for a molecule, so it can't exceed the collisions, and methods that all reach that limit may still differ on the barrier. Tunnelling, other conformers and a weakly bound molecule's free gliding are left out, so the spread isn't the whole error. These are single steps on an ideal face, and not rates of growth."}, "known_errors": ["This method's transition states missed our check against measurements: r²SCAN+rVV10 put 18 of 19, mostly of small molecules on silicon and metals, lower against the gas than experiments do, and was off by 0.38 eV on average (76% of their mean size, or 3.7 decades in a rate at 250 °C), and rev-vdW-DF2 by 0.30 eV (59%). A second check judged r²SCAN+rVV10's mean errors by pass marks that we fixed beforehand. Its measurements are mostly of small molecules, and its desorptions mostly of weakly bound ones, near 200 K. The 55 free-energy barriers to desorption from metals were 22% off, mostly too high, which passes, but is no better than guessing one value for all (rev-vdW-DF2 was 30% off, mostly too low, and misses). Without Au and Ag r²SCAN+rVV10's error is 32%, which would miss. The 31 on bare oxides and graphite were 18% off, which passes (rev-vdW-DF2 was 29% off, and misses). The 20 prefactors of desorption were 1.5 decades off, mostly too high, which only just passes, but is no better than guessing one value for all. The 16 free-energy barriers to a first reaction on metals were 26% off, mostly too low, which misses (rev-vdW-DF2 was 26% off, mostly too low, and misses). The 14 free-energy barriers to a layer's decomposition on metals were 51% off, mostly too high, which misses, and is no better than guessing one value for all (rev-vdW-DF2 was 50% off, and misses). The worst was four times too high, in a perfect layer that left its fragments no free site, and 3 more layers gave no value. The 10 chances that a precursor reacts at a collision were 4.2 decades off, too high in 8, which misses, and is no better than guessing one value for all (rev-vdW-DF2 was 4.0 decades off, too high in 8, and misses). About half of those references are our estimates from the dose that saturates a face, whereas the calculation is for its best site. The 12 chances that H₂ or CH₄ reacts at a collision with a metal were 1.6 decades off, too high in 12, which passes (rev-vdW-DF2 was 1.0 decades off, too high in 10, and passes). The 43 full layers' densities were 27% off, which misses. On metals the outcome was right for 42 of 43 molecules that react on heating, and 18 of 27 that leave whole, which misses. Another 5 of its slowest cases hadn't ended. No rate was checked for a precursor of Mo, Ru or Hf, on a native oxide, or for any precursor on a layer.", "The layer is one packing in a small periodic cell, on an ideal slab, and a missing molecule repeats in every cell. A real layer has a range of gaps, and boundaries and dirt, and can spread aside to make room. A co-reactant can also change it, as by hydrolysing a silane's remaining ligands. So these numbers don't say whether a real film grows. No barrier in a layer has been checked against a measurement.", "Forty cases on layers were searched again, from another seed and with twice the effort. In r²SCAN+rVV10, 76 bound states moved by 0.06 eV on average (5% of the binding), and three were lower by 0.2 to 0.9 eV. 126 reactions' tops moved by 0.15 eV (13% of their mean distance from the gas's level): 12 were lower by 0.2 to 1.3 eV, and 14 higher by 0.2 to 1.0. So the fastest rate at 250 °C moved over a hundredfold on 17 of 75 faces. Both searches share their potentials and their rules for sites, and can miss the same path.", "Outside the rates, energies are electronic ones, extrapolated to no smearing, with no zero-point, thermal or entropy terms and no spin–orbit coupling. They hold for this slab and coverage, and the slab's size wasn't varied for this case.", "These are calculated steps on ideal slabs, and no forecast of whether or where a film grows, even where the methods agree. A rule that we built on such steps called 22 of 50 published cases of selective deposition rightly (44%), where always saying “no selectivity” gets 25.", "The SiOCH slab may not be in its lowest form. "], "doubts": ["This is one patch of 1.5 nm² of one glass, whose sites differ from each other and from other patches'. It has strained small rings, and hollows about 5 Å deep. Its methyls are all on top, where a real low-k film also has them inside, and often pores."], "on_the_full_layer": {"the_layer_alone": {"room_above_the_roomiest_site_Å": 6.0, "gap_eV": {"r²SCAN+rVV10": 3.83, "HSE06-D3(BJ)": 4.71}, "band_edges_from_the_vacuum_eV": {"r²SCAN+rVV10": {"highest_filled": -5.03, "lowest_empty": -1.2}, "HSE06-D3(BJ)": {"highest_filled": -5.71, "lowest_empty": -1.0}}, "dipole_e_Å": 0.03}, "binding": {"value": {"quantity": "adsorption energy of the whole precursor, which is negative where it binds", "eV": {"r²SCAN+rVV10": -0.82, "HSE06-D3(BJ)": -0.94, "optB88-vdW": -1.13, "rev-vdW-DF2": -0.72, "ωB97M-V": -0.93}, "agreement": "The slab's 5 methods with dispersion agree on the sign, and span 0.41 eV, or 50% of r²SCAN+rVV10's value."}, "held_by": "no bond or hydrogen bond, going by distances", "shortest_distances_Å": {"its H to the face's O": 2.29}, "height_of_its_Hf_above_the_undisturbed_layer's_highest_heavy_atom_Å": -0.3, "bader_charge_of_the_bound_molecule_e": 0.03}, "reactions": [{"sort": "exchange of its NMe₂ with the face's O–H", "equation": "O–H* + Hf(NMe₂)₄ → O–Hf(NMe₂)₃* + HNMe₂"}, {"sort": "an attack across the Si–O bond that anchors the inhibitor", "equation": "O–[C₄H₁₂NSi]* + Hf(NMe₂)₄ → O–Hf(NMe₂)₃* + [C₄H₁₂NSi]NMe₂", "outcome": "DFT converged a saddle, which in the learned potential leads from the whole precursor to the products. On the way in between the inhibitors, the potential found no hump that lay above both its own top of the reaction and a level 1.1 eV under the gas.", "values": [{"quantity": "energy of the saddle, from the layer and the gas apart", "eV": {"r²SCAN+rVV10": 1.22, "HSE06-D3(BJ)": 1.37, "optB88-vdW": 1.07, "rev-vdW-DF2": 1.4, "ωB97M-V": 1.05}, "agreement": "The slab's 5 methods with dispersion agree on the sign, and span 0.35 eV, or 29% of r²SCAN+rVV10's value."}, {"quantity": "barrier, from the bound precursor to the saddle", "eV": {"r²SCAN+rVV10": 2.03, "HSE06-D3(BJ)": 2.31, "optB88-vdW": 2.2, "rev-vdW-DF2": 2.12, "ωB97M-V": 1.98}, "agreement": "The slab's 5 methods with dispersion span 0.33 eV, or 16% of r²SCAN+rVV10's value."}, {"quantity": "reaction energy with all the products on the surface, from the layer and the gas apart", "eV": {"r²SCAN+rVV10": -0.76, "HSE06-D3(BJ)": -0.69, "optB88-vdW": -0.9, "rev-vdW-DF2": -0.54, "ωB97M-V": -0.97}, "agreement": "The slab's 5 methods with dispersion agree on the sign, and span 0.43 eV, or 57% of r²SCAN+rVV10's value."}, {"quantity": "reaction energy with its last product in the gas, from the layer and the gas apart", "eV": {"r²SCAN+rVV10": -0.47, "HSE06-D3(BJ)": -0.54, "optB88-vdW": -0.51, "rev-vdW-DF2": -0.46, "ωB97M-V": -0.5}, "agreement": "The slab's 5 methods with dispersion agree on the sign, and span 0.08 eV, or 17% of r²SCAN+rVV10's value."}], "states": [{"state": "the reaction's top", "energy_eV": 1.22, "lengths_Å": {"Si109–N129": 2.36, "Hf127–O106": 3.01, "Si109–O106": 1.79, "Hf127–N129": 2.17}, "height_of_its_Hf_above_the_undisturbed_layer's_highest_heavy_atom_Å": 0.3, "bonded_neighbours_Å": {"O106": "Si71 1.61, Si109 1.79", "Si109": "N119 1.76, N129 2.36, O106 1.79, C114 1.87, C110 1.90", "Hf127": "N138 2.03, N147 2.03, N156 2.05, N129 2.17, C155 2.82", "N129": "C130 1.47, C128 1.47, Hf127 2.17, Si109 2.36"}, "bader_charges_e": {"O106": -1.67, "Si109": 3.05, "Hf127": 2.43, "N129": -1.28}, "gap_eV": {"r²SCAN+rVV10": 3.31, "HSE06-D3(BJ)": 4.15}, "dipole_e_Å": 0.22}, {"state": "the products on the surface", "energy_eV": -0.76, "lengths_Å": {"Si109–N129": 1.83, "Hf127–O106": 2.11, "Si109–O106": 3.69, "Hf127–N129": 2.43}, "height_of_its_Hf_above_the_undisturbed_layer's_highest_heavy_atom_Å": -0.3, "bonded_neighbours_Å": {"O106": "Si71 1.59, Hf127 2.11", "Si109": "N119 1.72, N129 1.83, C114 1.85, C110 1.85", "Hf127": "N138 2.03, N156 2.05, N147 2.11, N129 2.43, O106 2.11", "N129": "C128 1.48, C130 1.49, Si109 1.83, Hf127 2.43"}, "bader_charges_e": {"O106": -1.57, "Si109": 3.05, "Hf127": 2.49, "N129": -1.47}, "gap_eV": {"r²SCAN+rVV10": 3.31, "HSE06-D3(BJ)": 4.12}, "dipole_e_Å": 0.08}, {"state": "the surface without what leaves", "energy_eV": -0.47, "lengths_Å": {"Hf127–O106": 1.98}, "height_of_its_Hf_above_the_undisturbed_layer's_highest_heavy_atom_Å": -1.0, "bonded_neighbours_Å": {"O106": "Si71 1.59, Hf127 1.98", "Hf127": "O106 1.98, N138 2.01, N147 2.02, N156 2.02"}, "bader_charges_e": {"O106": -1.55, "Hf127": 2.46}, "gap_eV": {"r²SCAN+rVV10": 3.62, "HSE06-D3(BJ)": 4.44}, "dipole_e_Å": 0.07}]}], "rates": {"celsius": [150, 250, 350], "gas_pressure_Pa": 10, "log10_collisions_with_a_site_per_second": [4.1, 4.1, 4.0], "the_whole_molecule": {"vibrations": "estimated", "entropy_of_adsorption_J_per_mol_K_at_250_C_and_1_bar": -215, "desorption": {"log10_prefactor_per_second_at_250_C": 19.1, "arrhenius_activation_energy_eV_at_250_C": {"r²SCAN+rVV10": 0.7, "optB88-vdW": 1.02, "HSE06-D3(BJ)": 0.82, "ωB97M-V": 0.81}, "log10_rate_constant_per_second": {"r²SCAN+rVV10": [10.7, 12.3, "at once"], "rev-vdW-DF2": [11.8, "at once", "at once"], "optB88-vdW": [6.9, 9.3, 10.8], "HSE06-D3(BJ)": [9.2, 11.2, 12.4], "ωB97M-V": [9.4, 11.3, 12.5], "spread": [4.9, null, null]}}, "log10_share_of_sites_taken_if_it_did_not_react": {"r²SCAN+rVV10": [-6.6, -8.2, -9.4], "rev-vdW-DF2": [-7.7, -9.1, -10.1], "optB88-vdW": [-2.8, -5.2, -6.8], "HSE06-D3(BJ)": [-5.1, -7.1, -8.4], "ωB97M-V": [-5.2, -7.2, -8.4], "spread": [4.9, 3.9, 3.3]}}, "reactions": [{"equation": "O–H* + Hf(NMe₂)₄ → O–Hf(NMe₂)₃* + HNMe₂"}, {"equation": "O–[C₄H₁₂NSi]* + Hf(NMe₂)₄ → O–Hf(NMe₂)₃* + [C₄H₁₂NSi]NMe₂, where the inhibitor's group is in square brackets", "vibrations": "estimated", "over_its_transition_state_from_the_bound_molecule": {"log10_prefactor_per_second_at_250_C": 9.0, "log10_rate_constant_per_second": {"r²SCAN+rVV10": [-15.6, -10.9, -7.7], "rev-vdW-DF2": [-16.7, -11.7, -8.4], "optB88-vdW": [-17.6, -12.5, -9.0], "HSE06-D3(BJ)": [-18.8, -13.5, -9.9], "ωB97M-V": [-14.9, -10.4, -7.2], "spread": [3.9, 3.1, 2.7]}}, "log10_rate_per_site_per_second_if_it_were_the_only_reaction": {"r²SCAN+rVV10": [-22.2, -19.1, -17.0], "rev-vdW-DF2": [-24.3, -20.9, -18.5], "optB88-vdW": [-20.4, -17.7, -15.8], "HSE06-D3(BJ)": [-24.0, -20.6, -18.3], "ωB97M-V": [-20.2, -17.5, -15.7], "spread": [4.1, 3.4, 2.8]}}]}}, "run_times": ["annealing of the layer with the learned potential PET-MAD and D3(BJ) (126 atoms): 526 s on 16 vCPUs (AMD EPYC).", "search for the precursor's poses on the layer with the learned potential PET-MAD and D3(BJ) (163 atoms): 860 s on 16 vCPUs (Intel Xeon).", "search for the precursor's reaction in the layer with the learned potential PET-MAD and D3(BJ), 2 runs (163 atoms): 3,525 to 4,228 s each on 16 vCPUs (Intel Xeon).", "r²SCAN+rVV10 relaxation of a molecule in the DFT code, with the learned potential PET-MAD choosing the steps (37 atoms): 101 s on 16 vCPUs (AMD EPYC).", "r²SCAN+rVV10 single point of a molecule in the DFT code, with a search for lower electronic states (37 atoms): 54 s on 16 vCPUs (AMD EPYC).", "r²SCAN+rVV10 relaxation, with the learned potential PET-MAD choosing the steps, 10 runs (126 to 163 atoms): 32 to 265 s each on 16 vCPUs (AMD EPYC, Intel Xeon).", "anneals by molecular dynamics, and relaxations with a learned potential, and not DFT, 2 runs (163 atoms): 134 to 186 s each on one shared H100.", "r²SCAN+rVV10 single point, with a search for lower electronic states, 8 runs (126 to 163 atoms): 75 to 326 s each on 16 vCPUs (AMD EPYC, Intel Xeon).", "r²SCAN+rVV10 held relaxation, with the learned potential PET-MAD choosing the steps (163 atoms): 60 s on 16 vCPUs (AMD EPYC).", "r²SCAN+rVV10 relaxation of a molecule in the DFT code, with the learned potential PET-MAD choosing the steps, 2 runs (10 to 27 atoms): 20 to 117 s each on 8 vCPUs (AMD EPYC, Intel Xeon).", "r²SCAN+rVV10 single point of a molecule in the DFT code, with a search for lower electronic states, 2 runs (10 to 27 atoms): 21 to 297 s each on 8 vCPUs (AMD EPYC, Intel Xeon).", "r²SCAN+rVV10 search for a saddle in the DFT code, with the learned potential PET-MAD choosing the steps (163 atoms): 413 s on 16 vCPUs (Intel Xeon).", "rev-vdW-DF2 single point, with a search for lower electronic states (126 atoms): 98 s on 16 vCPUs (AMD EPYC).", "optB88-vdW single point, with a search for lower electronic states (126 atoms): 63 s on 16 vCPUs (AMD EPYC).", "HSE06-D3(BJ) single point, with a search for lower electronic states (126 atoms): 15 s on one H200.", "ωB97M-V single point, with a search for lower electronic states (126 atoms): 25 s on one H200.", "rev-vdW-DF2 single point of a molecule in the DFT code, with a search for lower electronic states (37 atoms): 31 s on 16 vCPUs (AMD EPYC).", "optB88-vdW single point of a molecule in the DFT code, with a search for lower electronic states (37 atoms): 23 s on 16 vCPUs (AMD EPYC).", "HSE06-D3(BJ) single point of a molecule in the DFT code, with a search for lower electronic states (37 atoms): 22 s on one H200.", "ωB97M-V single point of a molecule in the DFT code, with a search for lower electronic states (37 atoms): 55 s on one H200.", "rev-vdW-DF2 single point of a molecule in the DFT code, with a search for lower electronic states, 2 runs (10 to 27 atoms): 14 to 230 s each on 8 vCPUs (AMD EPYC, Intel Xeon).", "optB88-vdW single point of a molecule in the DFT code, with a search for lower electronic states, 2 runs (10 to 27 atoms): 15 to 222 s each on 8 vCPUs (AMD EPYC, Intel Xeon).", "HSE06-D3(BJ) single point of a molecule in the DFT code, with a search for lower electronic states (10 atoms): 18 s on 8 vCPUs (AMD EPYC).", "ωB97M-V single point of a molecule in the DFT code, with a search for lower electronic states (10 atoms): 42 s on 8 vCPUs (AMD EPYC).", "HSE06-D3(BJ) single point of a molecule in the DFT code, with a search for lower electronic states (27 atoms): 11 s on one H100.", "ωB97M-V single point of a molecule in the DFT code, with a search for lower electronic states (27 atoms): 15 s on one H100.", "rev-vdW-DF2 single points on 7 structures in the DFT code, with a search for lower electronic states (163 atoms): 581 s on 16 vCPUs (Intel Xeon).", "optB88-vdW single points on 7 structures in the DFT code, with a search for lower electronic states (163 atoms): 354 s on 16 vCPUs (AMD EPYC).", "HSE06-D3(BJ) single points on 7 structures in the DFT code, with a search for lower electronic states (163 atoms): 101 s on one H100.", "ωB97M-V single points on 7 structures in the DFT code, with a search for lower electronic states (163 atoms): 255 s on one H100."]}